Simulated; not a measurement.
{"formula": "Ni2TaSn", "space_group": "P6_3/mmc", "property": "electric field gradients and quadrupole couplings", "method": {"name": "r²SCAN", "program": "our DFT code", "known_error": "In our tests on 74 crystals, 83 quadrupole couplings of various elements lay typically 10% from the measured ones, and within 25% four times in five, though small ones can be far off."}, "notes": ["The gradients are for atoms at rest. Vzz is the tensor's principal value of largest size. A coupling is the size of eQVzz/h, for the isotope's tabulated quadrupole moment Q (Stone, IAEA, INDC(NDS)-0833, 2021).", "Spin–orbit coupling is left out, which can move the gradients at and beside Ta and Sn. In our tests it moved some heavy elements' by next to nothing, and Bi's in Bi₂Se₃ by over half.", "The gradient at Ni is less sure than the known error says. In our repeats of gradients over 0.3 × 10²¹ V/m² that passed our other checks, our DFT code's and VASP's sizes differed by over a quarter at 17 of 48 sites of Ni and 12 of 44 of Ir, against 4% of all others."], "caution": "Some of these results are doubtful; see the notes after them.", "structure": {"cell": {"a": 4.177, "c": 7.798}, "sites": [["Ni", "4f", "1/3", "2/3", 0.5947], ["Ta", "2c", "1/3", "2/3", 0.25], ["Sn", "2a", 0, 0, 0]], "relaxed_in": "r²SCAN", "starting_structure": "a calculated one from the Alexandria database"}, "values": {"sites": {"Ni": {"Vzz_1e21_V_per_m2": -0.58, "asymmetry": 0.0, "Vzz_axis": "along c (along its bonds to Ni and Ta)", "isotope": "61Ni", "quadrupole_coupling_size_MHz": 2.27, "highest_NQR_line_MHz": 1.13}, "Ta": {"Vzz_1e21_V_per_m2": -17.1, "asymmetry": 0.0, "isotope": "181Ta", "quadrupole_coupling_size_MHz": 1308, "highest_NQR_line_MHz": 280}, "Sn": {"Vzz_1e21_V_per_m2": 12.6, "asymmetry": 0.0}}}, "ground_state": {"method": "r²SCAN", "program": "our DFT code", "energy_above_hull_meV_per_atom": 56, "magnetic_order": "none"}, "notes_on_the_results": {"notes": ["By Löwdin's projections, Ni's d orbitals hold 8.88 electrons, and dxy + dx²−y² − (dxz + dyz)/2 − dz² is +0.06, with z along the axis of Vzz. These counts move charge from anions to cations, so they compare only between sites with like neighbours, and to about 0.03 electron. A positive imbalance makes Vzz more positive, but uneven p orbitals, which aren't counted, often outweigh it.", "At Ta and Sn, a coarser mesh of k-points may change the gradient by up to a quarter, or by 0.04 × 10²¹ V/m² where it is small."]}, "run_times": {"this_property": ["Our DFT code, r²SCAN single point with electric field gradients (8 atoms, 4,400 k-points): 14 s on 16 vCPUs (AMD EPYC).", "Our DFT code, r²SCAN single point with electric field gradients (8 atoms, 1,800 k-points): 24 s on 4 vCPUs (AMD EPYC).", "Our DFT code, r²SCAN single point (8 atoms, 1,008 k-points): 19 s on 4 vCPUs (AMD EPYC).", "Together these used 6.6 vCPU-minutes."]}}